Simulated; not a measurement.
{"formula": "CaGaF5", "space_group": "C2/c", "property": "Bader charges", "method": {"name": "r²SCAN, with Bader's analysis of the density", "program": "our DFT code", "known_error": "In our tests on over 100 crystals, our DFT code's and VASP's mean charges of an element differed by 0.01 e in the median, and by about 0.3 e at most, in perchlorates, where our DFT code's match a calculation with all the electrons."}, "notes": ["A Bader charge is not an oxidation state: in a salt it's usually smaller, and in an alloy it also counts how the atoms share the space.", "Our own script averages the atoms' charges, and gives any maximum of the density on a bond between two like atoms of a non-metal or metalloid to those atoms.", "The remaining notes are on the crystal's structure and ground state.", "The gap of a halide in r²SCAN is typically 25 to 35% too narrow, by our tests."], "values": {"mean_charges_e": {"Ca": 1.72, "Ga": 2.22, "F": -0.79}, "mean_basin_volumes_Å3": {"Ca": 11.7, "Ga": 6.5, "F": 15.8}}, "structure": {"cell": {"a": 8.915, "b": 6.408, "c": 7.56, "beta": 115.21}, "sites": [["Ca", "4e", 0, 0.4552, 0.25], ["Ga", "4a", 0, 0, 0], ["F", "4e", 0, 0.0739, 0.25], ["F", "8f", 0.0127, 0.2924, 0.9714], ["F", "8f", 0.2271, 0.0206, 0.6173]], "relaxed_in": "r²SCAN", "starting_structure": "a calculated one, made by putting other elements into a structure from the Materials Project or the Crystallography Open Database and relaxing it with the learned potential PET-OMat"}, "ground_state": {"method": "r²SCAN", "program": "our DFT code", "energy_above_hull_meV_per_atom": 0, "magnetic_order": "none"}, "run_times": {"this_property": ["Our DFT code, r²SCAN single point with Bader charges (14 atoms, 245 k-points): 10 s on 16 vCPUs (AMD EPYC)."]}}